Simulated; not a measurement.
{"formula": "BaFeZnGa2", "space_group": "P4/mmm", "property": "orbital make-up of the electronic states", "method": {"name": "r²SCAN, with Löwdin's projections of the states", "program": "our DFT code", "known_error": "In our tests on 61 crystals, our DFT code and VASP agreed within 0.05 eV on a centre and 1 point on a share nine times in ten, but another choice of orbitals often changes a share by 10 to 60% of itself, and typically moves a centre by 0.1 eV, or by 0.3 for an early metal's d and 0.7 for a metal's p."}, "notes": ["Our DFT code projects the states on free atoms' orbitals, made orthogonal by Löwdin's method, and our own script averages over energy, so counts and shares are approximate.", "A shell's centre is the mean energy of the middle 80% of its filled states, over all its element's atoms, and its marks are the means around their 10% and 90% points. Its count includes its share of the bonds, so a formally empty shell has one too.", "In our tests against measurement (in arXiv:1505.05245 and arXiv:2007.11150), r²SCAN put the d states of Zn and Cd 1.6 to 3.2 eV too high.", "Energies are from the Fermi level, and states are counted down to −12 eV, or −17 for Ba 5p, Zn 3d, Ga 4s and Ga 4p. A shell may have gaps between its marks, so its centre is a mean and needn't be a level. Weight in a distant band can pull a mark far out, and the centre too.", "Densities of states are of both spins, and are converged to about 5%, except beside narrow peaks and in dips. Those at the Fermi level are averaged over about 0.1 eV, so beside a steep edge they take in its tail.", "The rest of the states lies in shells that aren't named, such as most elements' outer s, or in no orbital, as between the atoms. Most metals' empty p shells aren't projected on, so their neighbours' counts and shares take in part of that weight.", "The empty d shell of Ba is projected on for the shares, and not for the counts.", "The d shell of Ba is wide enough to take in part of the neighbours' states, so its weight at the Fermi level can be too high.", "These states are calculated without spin–orbit coupling, which would split Ba 5p.", "The remaining notes are on the crystal's structure and ground state.", "r²SCAN puts the magnetic metals Cr, Fe and Co too low in energy beside many of their compounds, so one that has been made can seem unstable, most of all where that element is among its competing phases.", "r²SCAN can give a metal moments that are too large, or that the real one lacks, and can choose the wrong order."], "values": {"filled_shells": {"Ba 5p": {"electrons_per_atom": 5.9, "centre_eV": -13.67, "lower_mark_eV": -13.8, "upper_mark_eV": -12.7}, "Fe 3d": {"electrons_per_atom": 6.9, "centre_eV": -2.29, "lower_mark_eV": -3.6, "upper_mark_eV": -0.9}, "Zn 3d": {"electrons_per_atom": 10.0, "centre_eV": -7.13, "lower_mark_eV": -7.3, "upper_mark_eV": -7.0}, "Ga 4s": {"electrons_per_atom": 1.5, "centre_eV": -6.02, "lower_mark_eV": -7.9, "upper_mark_eV": -3.6}, "Ga 4p": {"electrons_per_atom": 2.5, "centre_eV": -2.28, "lower_mark_eV": -7.1, "upper_mark_eV": -0.8}}, "states_at_the_fermi_level_per_eV_per_atom": 0.14, "mean_states_per_eV_per_atom_in_ranges_from_the_fermi_level": {"−1.5 to 0 eV": 0.67, "−0.3 to 0 eV": 0.19, "0 to 0.3 eV": 0.2, "0 to 1.5 eV": 0.48}, "shares_at_the_fermi_level_percent": {"Ba 5d": 42, "Ga 4p": 26, "Fe 3d": 20, "Ga 4s": 1, "Zn 3d": 1, "the rest": 10}, "states_at_the_fermi_level_per_eV_per_atom_of_its_element": {"Ba 5d": 0.29, "Fe 3d": 0.14, "Zn 3d": 0.005, "Ga 4s": 0.003, "Ga 4p": 0.089}}, "structure": {"cell": {"a": 4.713, "c": 4.872}, "sites": [["Ba", "1a", 0, 0, 0], ["Fe", "1d", 0.5, 0.5, 0.5], ["Zn", "1c", 0.5, 0.5, 0], ["Ga", "2e", 0, 0.5, 0.5]], "relaxed_in": "r²SCAN", "starting_structure": "a calculated one from the Alexandria database"}, "ground_state": {"method": "r²SCAN", "program": "our DFT code", "energy_above_hull_meV_per_atom": 132, "magnetic_order": "antiferromagnetic"}, "notes_on_the_results": {"notes": ["Within 1.5 eV of the Fermi level the density of states, per eV and atom and averaged over about 0.1 eV, is highest (1.31) at −0.95 eV. It stays above half of that from −1.43 to −0.73 eV. Within 1.5 eV of the Fermi level it is lowest (0.13) at +0.05 eV."]}, "run_times": {"this_property": ["Our DFT code, r²SCAN single point with density of states, 2 runs (10 atoms, 7×7×7 k-mesh, 14×14×14 k-mesh for the density of states, spin-polarised): 45 to 51 s each on 16 vCPUs (Intel Xeon).", "Of these, the runs added for the analysis of the shells (methods run: r²SCAN) used 12 vCPU-minutes.", "Of these, the runs added for the analysis of the Fermi level (methods run: r²SCAN) used 14 vCPU-minutes.", "A calculation may also rest on runs that weren't added for it."]}}